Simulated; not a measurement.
{"formula": "Ti2Nb10InSn3", "space_group": "Pmmm", "property": "relaxed structure and formation energy", "method": {"name": "r²SCAN", "program": "dft", "known_error": "On alloys and other crystals with few anions or none in our tests, it missed measured formation enthalpies by 0.05 eV per atom and volumes by 1.5% on average. Its competing phases and elements may have used any of our builds. Put on one zero, their energies agreed within 0.13 meV per atom in nine of ten, but about one magnetic run in fifty ended in another state."}, "notes": ["A learned potential took the relaxation's first steps, and DFT finished it. No distortion of lower symmetry was looked for, except any that an order of spins or orbitals brings, so the crystal may be unstable against one.", "The values with spin–orbit coupling rest on a further run, with no atom moved and the spins started along c. All the others leave it out.", "The hull is built from a list of measured and predicted phases of these elements, in the same method. Most of those were relaxed by a learned potential and then loosely by DFT, which in a few left the potential's cell as it was.", "In our tests the cohesive energies of 22 transition metals missed by 0.4 eV per atom on average, and a compound carries its elements' errors in proportion.", "The states at the Fermi level are averaged over about 0.1 eV.", "A label such as Nb1 counts that element's sites, in the structure's order.", "Our list of phases has no other structure of this formula, so none was compared.", "r²SCAN puts grey tin, the reference for Sn, about 0.1 eV per atom too far below white tin, the metal (against the real difference in Mehl et al., arXiv:2010.07168). So a metal's formation energy can be about 0.1 eV too high for each Sn atom, as our fit to measured intermetallics also finds, with a wide scatter. That changes its energy above the hull only where elemental Sn is a competing phase.", "r²SCAN can give a metal moments that are too large, or that the real one lacks, and can choose the wrong order."], "structure": {"cell": {"a": 5.331, "b": 5.268, "c": 10.572}, "sites": [["Ti", "2i", 0.2489, 0, 0], ["Nb", "2j", 0.2448, 0, 0.5], ["Nb", "2r", 0, 0.5, 0.1216], ["Nb", "2r", 0, 0.5, 0.3737], ["Nb", "4v", 0.5, 0.2475, 0.2497], ["In", "1f", 0.5, 0.5, 0], ["Sn", "1h", 0.5, 0.5, 0.5], ["Sn", "2q", 0, 0, 0.2482]], "relaxed_in": "r²SCAN", "before_relaxation": {"source": "a calculated one, made by putting other elements into a structure from the Materials Project or the Crystallography Open Database and relaxing it with the learned potential PET-OMat", "space_group": "Pmmm", "cell": {"a": 5.316, "b": 5.351, "c": 10.588}, "sites": [["Ti", "2i", 0.2518, 0, 0], ["Nb", "2j", 0.2516, 0, 0.5], ["Nb", "2r", 0, 0.5, 0.1233], ["Nb", "2r", 0, 0.5, 0.372], ["Nb", "4v", 0.5, 0.2474, 0.2498], ["In", "1f", 0.5, 0.5, 0], ["Sn", "1h", 0.5, 0.5, 0.5], ["Sn", "2q", 0, 0, 0.2485]]}}, "values": {"formation_energy_eV_per_atom": -0.197, "energy_above_hull_meV_per_atom": 27, "cohesive_energy_eV_per_atom": 5.56, "band_gap_eV": 0.0, "states_at_fermi_level_per_eV_per_atom": 1.31, "unenhanced_sommerfeld_coefficient_mJ_per_K2_per_mol_of_atoms": 3.08, "density_g_per_cm3": 8.37, "volume_Å3_per_atom": 18.56, "magnetic_order": "antiferromagnetic", "kind_of_order_is_decided_in_this_method": true, "net_moment_μB_per_formula_unit": 0.0, "formation_energy_with_spin_orbit_eV_per_atom": -0.198, "band_gap_with_spin_orbit_eV": 0.0, "states_at_fermi_level_with_spin_orbit_per_eV_per_atom": 1.31, "dimensions_of_bonding": 3, "is_polar": false, "nearest_neighbours_Å": {"Nb–Nb": 2.57, "Ti–Ti": 2.65, "Ti–Sn": 2.94, "Nb–Sn": 2.95, "Ti–In": 2.95}, "neighbours": {"Ti": "2 Ti at 2.65 and 2.68 Å, 2 Sn at 2.94 Å, 2 In at 2.95 Å and 8 Nb (4 at 3.22 and 4 at 3.23 Å)", "Nb1 and Nb3": "10 Nb (2 at 2.61 to 2.72 and 8 at 3.23 to 3.25 Å) and 4 Sn at 2.95 to 2.98 Å", "Nb2": "6 Nb (1 at 2.57, 1 at 2.67 and 4 at 3.27 Å), 2 Sn at 2.95 Å, 2 In at 2.96 Å and 4 Ti at 3.22 Å", "Nb4": "8 Nb (2 at 2.61 to 2.66 and 6 at 3.25 to 3.27 Å), 1 In at 2.96 Å, 3 Sn (1 at 2.96 and 2 at 2.97 Å) and 2 Ti at 3.23 Å", "In": "4 Ti at 2.95 Å and 8 Nb at 2.96 Å [icosahedron]", "Sn1": "12 Nb (8 at 2.96 and 4 at 2.98 Å) [icosahedron]", "Sn2": "2 Ti at 2.94 Å and 10 Nb (4 at 2.95, 2 at 2.96 and 4 at 2.97 Å) [icosahedron]"}, "lowest_mixture_of_other_formulas": [{"formula": "Nb3Sn", "space_group": "Pm-3n", "share_of_atoms": 0.5, "formation_energy_eV_per_atom": -0.226, "structure_is_from": "the Materials Project"}, {"formula": "Nb3In", "space_group": "P4/mmm", "share_of_atoms": 0.25, "formation_energy_eV_per_atom": -0.085, "structure_is_from": "Alexandria"}, {"formula": "Ti2NbSn", "space_group": "Cmcm", "share_of_atoms": 0.25, "formation_energy_eV_per_atom": -0.358, "structure_is_from": "OQMD"}], "energy_above_that_mixture_meV_per_atom": 27}, "notes_on_the_results": {"notes": ["The formation energy is relative to ω-Ti (lower in r²SCAN than its usual form), bcc Nb, tetragonal In and grey Sn."]}, "run_times": {"relaxation_and_ground_state": ["The learned potential PET-MAD, first guess at the structure, which DFT may not use (16 atoms): 12 s on 4 vCPUs (AMD EPYC).", "r²SCAN single point, 16 runs: from 27 s (16 atoms, 120 k-points, spin-polarised, light settings) to 11 min (32 atoms, 160 k-points, spin-polarised) on 4 vCPUs, summing to 33 min.", "r²SCAN single point, 6 runs (spin-polarised): from 16 s (32 atoms, 72 k-points, light settings) to 59 s (32 atoms, 75 k-points, light settings) on 16 vCPUs (AMD EPYC), summing to 3.4 min.", "r²SCAN relaxation, 2 runs (spin-polarised): 41 s (16 atoms, 144 k-points, 5 steps) and 1.9 min (32 atoms, 160 k-points, 6 steps) on 16 vCPUs.", "r²SCAN relaxation (32 atoms, 72 k-points, spin-polarised, 6 steps): 7 s on one H100 GPU.", "r²SCAN relaxation (16 atoms, 144 k-points, 7 steps): 3.4 min on 4 vCPUs (AMD EPYC 7R43).", "r²SCAN single point, 3 runs (spin-polarised, light settings): from 5.2 min (32 atoms, 60 k-points) to 13 min (16 atoms, 120 k-points) on 4 vCPUs (Intel Xeon), summing to 27 min.", "r²SCAN single point (32 atoms, 60 k-points, spin-polarised, light settings): 38 s on 16 vCPUs (AMD EPYC).", "r²SCAN single point with band energies (32 atoms, 160 k-points, bands at 102 k-points, spin-polarised): 89 s on 16 vCPUs (AMD EPYC).", "r²SCAN single point with density of states (32 atoms, 32 k-points, 256-point k-mesh for the density of states, spin-polarised): 68 s on 16 vCPUs (Intel Xeon).", "r²SCAN+SOC single point with density of states (32 atoms, 32 k-points, 256-point k-mesh for the density of states): 4.1 min on 16 vCPUs (Intel Xeon).", "Together these used 7.8 vCPU-hours and 7 s of an H100."]}}